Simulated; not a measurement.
{"formula": "Ba7SrTi8O24", "space_group": "I4mm", "property": "barrier to an ion's migration", "of": {"ion": "O", "charge": -2, "mechanism": "vacancy", "path": "the easiest"}, "method": {"name": "r²SCAN in a supercell, on paths from nudged elastic bands in the learned potential PET-MAD", "program": "The DFT code, with UPET 0.3.1 and ASE 3.30 for the paths", "known_error": "For doubly charged ions in crystals without moments we have compared only four barriers with measurements, which plain r²SCAN missed by 0.1 to 0.3 eV, three of them too low."}, "notes": ["The barrier is the least energy, above the lowest form of one isolated vacancy, at which the hops that were found join into an endless path. The energy to make the vacancy, its binding to other defects, and zero-point motion are left out.", "The supercell has 80 atoms and repeats every 9.9 Å, with the crystal's lattice held. The vacancy is made by removing O²⁻, against a uniform background charge, so no polaron goes with it.", "The potential's own values and the size corrections come from structures that the learned potential PET-MAD relaxed and DFT didn't. The potential was trained on r²SCAN, and has no notion of charge.", "Each energy has its own size correction, for the strain between the defect and its periodic copies, which the potential finds in a cell of 320 atoms.", "An element's sites are numbered in the order in which the structure lists them.", "Fixed settings of the search for hops, unless a run says otherwise: BFGS relaxes the defect's forms to 0.015 eV/Å or for 150 steps, whichever comes first. A band starts with 5 to 9 images between its ends, and has springs of 1 eV/Å² and the improved tangent. FIRE moves it to 0.3 eV/Å or for 25 steps, and then, with its top image climbing and looser limits for the others, to 0.04 eV/Å or for 80 steps. A band that passes a resting place is split there. A top image that hasn't settled is then moved on its own, by BFGS. A hop is given up if its ends relax to other places, if over 0.12 eV/Å is left on its top image, or if an atom jumps over 2.2 Å between images. In a larger cell BFGS relaxes each form and saddle to 0.01 eV/Å or for 110 steps, with a saddle kept from moving along its band. Any band still running 120 minutes into the search is stopped, and so is any relaxation at 180 minutes.", "Fixed settings of DFT's correction of a hop: it takes up to 10 quasi-Newton steps, which start from the potential's force constants and move no atom over 0.2 Å. They end once the next is predicted to change the energy by under 0.02 eV, or 0.06 after the last that is allowed, and that change is added. A saddle whose first forces reach 0.15 eV/Å (rms) is also tested by a step off it, if any step is left.", "The remaining notes are on the crystal's structure and ground state.", "The gap in r²SCAN is typically 20 to 30% too narrow, by our tests."], "caution": "Some of these results are doubtful; see the notes after them.", "structure": {"cell": {"a": 7.928, "c": 16.353}, "sites": [["Ba", "2a", 0, 0, 0], ["Ba", "2a", 0, 0, 0.2486], ["Ba", "2a", 0, 0, 0.4981], ["Ba", "4b", 0, 0.5, 0.2488], ["Ba", "4b", 0, 0.5, 0.499], ["Sr", "2a", 0, 0, 0.7528], ["Ti", "8c", 0.2482, 0.2482, 0.6292], ["Ti", "8c", 0.2489, 0.2489, 0.8774], ["O", "8c", 0.2455, 0.2455, 0.7406], ["O", "8c", 0.2494, 0.2494, 0.9894], ["O", "8d", 0.2466, 0, 0.8671], ["O", "8d", 0.2481, 0, 0.6189], ["O", "8d", 0.251, 0, 0.1201], ["O", "8d", 0.2511, 0, 0.3679]], "relaxed_in": "r²SCAN", "starting_structure": "an ordered model of a disordered alloy, made by putting other elements into a structure from the Materials Project or the Crystallography Open Database and relaxing it with the learned potential PET-OMat"}, "values": {"barrier_eV": 0.67, "path_crosses_the_crystal": "in the ab plane", "hops_calculated_in_DFT": [{"between": "O1 and O4", "length_Å": 2.78, "direction": "along ⟨201⟩", "saddle_above_the_lowest_form_eV": 0.51}, {"between": "O1 and O3", "length_Å": 2.84, "direction": "along ⟨201⟩", "saddle_above_the_lowest_form_eV": 0.6}, {"between": "O2 and O6", "length_Å": 2.81, "direction": "along ⟨201⟩", "saddle_above_the_lowest_form_eV": 0.67}, {"between": "O4 and O5", "length_Å": 2.81, "direction": "along ⟨110⟩", "saddle_above_the_lowest_form_eV": 0.67}, {"between": "O3 and O2", "length_Å": 2.81, "direction": "along ⟨201⟩", "saddle_above_the_lowest_form_eV": 0.7}, {"between": "O1 and O5", "length_Å": 2.82, "direction": "along ⟨201⟩", "saddle_above_the_lowest_form_eV": 0.7}, {"between": "O3 and O6", "length_Å": 2.82, "direction": "along ⟨110⟩", "saddle_above_the_lowest_form_eV": 0.71}], "energy_above_the_lowest_form_eV": {"O1": 0.0, "O3": 0.05, "O4": 0.09, "O2": 0.09, "O6": 0.17, "O5": 0.17}, "neighbours_of_the_moving_ion": {"at_the_limiting_saddle": "1 Ti at 1.75 Å and 2 Ba at 2.48 to 2.55 Å", "nearest_other_atom_there": "O at 2.66 Å", "nearest_Ti_there_had_they_not_moved": "1.48 Å", "nearest_Ti_when_it_is_on_its_lattice_site": "2 at 2.00 Å"}, "size_correction_in_the_barrier_eV": -0.08, "by_the_learned_potential_alone": {"barrier_eV": 0.82, "energies_along_the_limiting_hop_without_size_correction_eV": [0.09, 0.31, 0.7, 0.9, 0.73, 0.36, 0.15], "limiting_hop_bows_by_Å": 0.0}}, "ground_state": {"method": "r²SCAN", "program": "dft", "energy_above_hull_meV_per_atom": 4, "magnetic_order": "none"}, "notes_on_the_results": {"notes": ["In PET-MAD the perfect supercell is slightly unstable: relaxed from small random shifts, its atoms end up to 0.08 Å from their sites, and its energy falls by 1.0 meV per atom, or 0.08 eV in all. The hops are those of the distorted supercell, with one of each kind standing for the rest.", "As the potential relaxes it, without DFT, the vacancy is lowest at O1. It is 0.05 eV higher at O2, 0.08 eV higher at O3, 0.10 eV higher at O4 and 0.17 eV higher at O5.", "On the potential's vacancy and saddle, r²SCAN found forces of 0.14 eV/Å (rms). Relaxing them in r²SCAN moved atoms by up to 0.05 Å. That took 3 steps for the vacancy and 1 step for the saddle.", "Joining hops into one network in all three directions takes 0.72 eV, by a calculation that rests partly on structures which only the potential relaxed.", "In the supercell the potential has 0.90 eV for the saddle that limits its own easiest path, and on the same structures, with no atom moved, a second potential, PET-OMat, has 0.85 eV.", "The search follows a limited number of forms and hops, and can miss a lower path. Of 34 candidate hops, 14 were followed to a saddle."]}, "run_times": {"this_property": ["The learned potential PET-MAD, relaxations and nudged elastic bands for a vacancy's hops (79 atoms, at least 14 paths, minima and saddles relaxed again with 319 atoms): 16 min on 16 vCPUs (AMD EPYC).", "The learned potential PET-MAD, finite-difference Hessian to precondition DFT's steps, 13 runs (79 atoms): 82 s to 2.0 min each on 4 vCPUs (AMD EPYC), summing to 23 min.", "r²SCAN single point, 47 runs (79 atoms, 1 k-point, charged cell): 16 to 25 s each on 4 vCPUs (AMD EPYC), summing to 16 min.", "Together these used 6.9 vCPU-hours."]}}